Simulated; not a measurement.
{"formula": "SrMgSi", "space_group": "Pnma", "property": "point defect", "of": {"defect": "interstitial H"}, "method": {"name": "r²SCAN supercell at one k-point, searched from several starting structures in PBEsol, corrected for its size, and set against HSE06's band edges", "program": "VASP 6.6.1, with our DFT code for the band edges and the permittivity, and pydefect 0.10.1 for the correction", "known_error": "Hydrogen's levels were 0.07 eV from measured ones on average in eight semiconductors; formation energies were 0.5 eV off for Schottky and Frenkel pairs, nearly all in halides, and a like calculation of neutral oxygen vacancies was 0.8 eV off."}, "notes": ["Aligned by the mean electrostatic potential, HSE06's valence-band top lies 0.16 eV below r²SCAN's, and its conduction-band bottom 0.04 eV below r²SCAN's, whose gap is 0.23 eV with the supercell's settings. Unless it is said below, a deep level stays put while those edges move, so its depth changes by that edge's shift.", "H₂ is taken as no richer than at 1000 K and 1 bar, and all else is at 0 K.", "The remaining notes are on the crystal's structure and ground state.", "A real form can lie above another if it is made at high pressure or temperature. DFT can also misrank two forms, as r²SCAN puts rutile above anatase, and hcp Co above bcc."], "caution": "Some of these results are doubtful; see the notes after them.", "values": {"host_band_gap_eV": 0.35, "stable_charges": [1, -1], "further_charges_may_be_stable": true, "transition_levels": [{"charges": "+1/-1", "above_valence_band_eV": 0.1, "below_conduction_band_eV": 0.26}], "formation_energy_with_fermi_level_at_valence_band_top_eV": {"+1": 0.76, "-1": 0.95}, "formation_energy_with_fermi_level_in_mid_gap_eV": 0.77, "growth_for_these_energies": {"favours_the_defect": "most", "chemical_potentials_from_elements_at_0_K_eV": {"H": -0.71}, "in_equilibrium_with": ["H₂ gas at 1000 K and 1 bar"]}}, "structure": {"cell": {"a": 7.82, "b": 4.597, "c": 8.476}, "sites": [["Sr", "4c", 0.0139, 0.25, 0.1843], ["Mg", "4c", 0.1427, 0.25, 0.5646], ["Si", "4c", 0.2824, 0.25, 0.8923]], "relaxed_in": "r²SCAN", "starting_structure": "a calculated one from the Materials Project"}, "ground_state": {"method": "r²SCAN", "program": "our DFT code", "energy_above_hull_meV_per_atom": 12, "magnetic_order": "none"}, "notes_on_the_results": {"notes": ["Charges from +1 to −1 were calculated, in a supercell of 48 atoms whose images lie 11.5 Å apart. There, at one mean-value k-point, away from Γ, VASP relaxed eleven defect structures with PBEsol, and then, with r²SCAN, the best at each charge that the defect held. A relaxation stops, often at its first step in the second functional, once it is predicted to gain under 4 meV more in the first or 8 meV in the second, and that gain is counted. One that runs out of steps may have up to 50 meV left. The size correction (after Kumagai and Oba) uses a static permittivity of 24 to 30 by axis, from our DFT code's perturbation theory with r²SCAN. That functional gives this crystal a direct gap of only 0.27 eV, so the permittivity is a rough one, from a coarse k-mesh that avoids the points of high symmetry.", "The level (+1/−1) takes more than one electron at once, but there the charge 0 lies 0.09 eV higher by a hydrogen-like estimate, so near that a negative U isn't shown.", "At a charge of +1, it has 1 Si at 1.58 Å. At a charge of −1, it has 1 Mg at 1.87 Å and 3 Sr at 2.27 to 2.42 Å.", "The level (+1/−1) lies so near the valence-band top that the charge +1 may not be stable. Only its likeliest places were calculated, so a lower one may have been missed. Only the nearest neighbours are listed, so longer bonds may be left out.", "The remaining notes are on the crystal's structure and ground state.", "The crystal lies 12 meV per atom above another structure of this formula, one built by analogy with a form of BaMgSi, in space group P4/nmm.", "In r²SCAN, a gap as narrow as this crystal's is often half the real one, or less."]}, "run_times": {"this_property": ["Our DFT code, r²SCAN single point (12 atoms, 45 k-points): 5 s on 4 vCPUs (AMD EPYC).", "Our DFT code, HSE06 single point with band energies, 2 runs (12 atoms, 54 k-points, bands at 4 k-points): 80 to 91 s each on 16 vCPUs (Intel Xeon).", "Our DFT code, r²SCAN single point with band energies (12 atoms, 72 k-points, bands at 4 k-points): 7 s on 4 vCPUs (AMD EPYC).", "Our DFT code, r²SCAN DFPT permittivity and Born charges with their ground state (12 atoms, 45 k-points): 98 s on 16 vCPUs (Intel Xeon).", "Our DFT code, r²SCAN DFPT Γ-point phonons with their ground state (12 atoms, 45 k-points): 7.0 min on 16 vCPUs (Intel Xeon).", "pydefect, finite-size charge corrections, 11 runs: 2 to 3 s each on 4 vCPUs, summing to 27 s.", "Its runs, timed or not, include those on the perfect crystal, and any on an element, but not those behind its hull of competing phases."]}}